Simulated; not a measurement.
{"film": "amorphous SiOCN with 11% H", "gas": "Cl₂", "method": "Plane-wave PAW DFT in VASP 6.6.1, at Γ, in fixed periodic cells with one neutral molecule or atom of the gas. The learned potential PET-MAD-S 1.6, with D3, proposed the sites and paths, and chose the optimiser's steps. Any structure here was then relaxed on r²SCAN+rVV10's own forces, with a cutoff of 400 eV and VASP's standard PAW datasets for most non-metals. Those settings also gave the vibrations, and leave multiple bonds such as N₂'s about 1% too long. Energies are single points at those structures, with more accurate datasets and a cutoff of 600 eV, in r²SCAN+rVV10, rev-vdW-DF2, PBE0-D3(BJ) and r²SCAN. The last lacks long-range dispersion, and any of them may prefer another site or path than the first's. Spin is assumed to be absent. Energies have no zero-point or thermal term, unless they say so.", "cells": "The film is modelled by 5 periodic cells, with no surface, which were chosen from 12 for a low energy and a wide gap. Each was built from chosen groups, with no dangling bond, by Wooten, Winer and Weaire's bond switching on our own rough springs, at a chosen 2.25 g/cm³, so its chemistry is assumed, and a deposited film has more defects. The learned potential PET-MAD-S 1.6 then relaxed each, with or without a brief anneal, and kept whichever of 40 or more local disturbances lowered it, and r²SCAN+rVV10 relaxed it to zero stress. This case tried 5 of them, with their atoms relaxed again in VASP.", "check_against_measurements": "This case has no verdict of its own. r²SCAN+rVV10's medians, with zero-point energy, were compared with measurements by marks that were set beforehand. For He, Ne, H₂, O₂, Ar and N₂ in plain, melt-quenched amorphous SiO₂ they're 0.07 eV from silica glass's heats of solution on average, and five bind too strongly. That passes the mark of 0.1 eV, but is 64% of their mean size, so it shows little more than that they're small. SiO₂ of ordinary density that was built by bond switching does the same.", "known_errors": "These are in r²SCAN+rVV10, with percentages of the values' mean size. A case's cells scatter by 0.12 eV (33%) on average, as a standard deviation, so a median of five is itself rough. In cells of 22 films, nearly all of light elements, eight k-points, relaxing at the final settings, or single points in a second code (our DFT code) each moved the value by at most 0.006 eV (under 2%) on average, as did eight copies of the cell with one molecule, in the learned potential. A harder search from another seed found a site more than 0.05 eV lower in 1 of 30 cells, by 0.38 eV (57% of that one).", "film_alone": {"atoms_in_a_cell": {"Si": 40, "O": 40, "N": 18, "C": 10, "H": 14}, "density_g_per_cm3": 2.34, "median_gap_at_Γ_eV": {"r²SCAN+rVV10": 4.68, "rev-vdW-DF2": 4.05, "PBE0-D3(BJ)": 6.46, "r²SCAN": 4.78}}, "definitions": "A cell's energy of solution is that of moving one molecule or atom from the vacuum to the lowest site found in that cell, and is negative where it binds. The gas has to stay whole, with no new covalent bond, though it may bind to a metal's ion, and H₂O, NH₃, HF and H₂ to any cation. The potential relaxed it from dozens of starts in each cell, and r²SCAN+rVV10 from the lowest few of those. A real film also has rare sites that cells so small lack, which could hold the first of a gas more tightly. The gas's vibrations are harmonic, with the film held. One whose force constant is negative or under 0.05 eV/Å² is listed as soft, and is raised to that wherever it's used. The film's strain energy is that of its atoms as they stand, with the gas taken away, minus the relaxed film's. Two of the film's atoms count as bonded up to 0.33 Å beyond their covalent radii's sum, but not a metal to a metal, Si or Ge, nor two cations that only share an edge. A bond is listed as broken or made only if their distance also changes by more than 0.5 Å.", "cells_with_a_value": 5, "doubts": ["Some of these results are doubtful; see the notes after them."], "free_gas_in_r²SCAN+rVV10": {"bonds_Å": [1.98], "wavenumbers_per_cm": [560]}, "median_energy_of_solution_eV": {"r²SCAN+rVV10": -0.66, "rev-vdW-DF2": -0.69, "PBE0-D3(BJ)": -0.58, "r²SCAN": -0.29}, "methods_with_dispersion_agree": {"on_the_sign": true, "spread_eV": 0.11, "as_a_percent_of_r²SCAN+rVV10's": 17}, "r²SCAN+rVV10's_median_with_the_gas's_zero-point_energy_eV": -0.64, "by_cell": {"cell 1": {"energy_above_the_free_gas_eV": {"r²SCAN+rVV10": -0.46, "rev-vdW-DF2": -0.4, "PBE0-D3(BJ)": -0.4, "r²SCAN": 0.01}, "r²SCAN+rVV10": {"zero-point_energy_above_the_free_gas's_eV": 0.03, "gas's_wavenumbers_per_cm": [70, 80, 90, 120, 180, 490], "gas's_bonds_Å": [2.005], "nearest_contacts_Å": "Cl···H 2.40, Cl···N 2.80, Cl···O 2.96, Cl···O 2.98, Cl···O 3.02, Cl···H 3.10", "gas's_Bader_charge": -0.06, "from_its_centre_to_the_untouched_film's_nearest_atom_Å": 2.32, "film's_largest_move_Å": "H 0.19", "film's_strain_energy_eV": 0.06, "film's_bonds_changed": "none", "gas's_atoms_from_its_centre_Å": "Cl 0.00 0.94 0.34; Cl 0.00 -0.94 -0.33", "film's_atoms_within_4_Å_of_that_centre": "H -2.22 -0.21 -0.89; O 2.46 -0.82 1.30; H -0.93 1.91 -2.46; C -3.27 -0.07 -0.60; H 0.74 1.55 -2.85; O -2.43 -1.11 2.08; H -3.36 0.97 -0.26; O -1.10 0.77 3.32; O 2.66 -2.25 -0.91; C 0.00 2.36 -2.84; N 0.26 -3.40 -1.67; Si -3.56 -1.14 0.92; O -0.52 3.82 -0.25; Si 3.30 -2.02 0.55; Si 2.87 -0.09 2.74; Si -1.76 -0.74 3.51"}}, "cell 2": {"energy_above_the_free_gas_eV": {"r²SCAN+rVV10": -0.8, "rev-vdW-DF2": -0.81, "PBE0-D3(BJ)": -0.73, "r²SCAN": -0.36}, "r²SCAN+rVV10": {"zero-point_energy_above_the_free_gas's_eV": 0.02, "gas's_wavenumbers_per_cm": [50, 60, 90, 130, 140, 440], "gas's_bonds_Å": [2.041], "nearest_contacts_Å": "Cl···N 2.62, Cl···H 2.65, Cl···H 2.84, Cl···H 3.21, Cl···Si 3.22, Cl···O 3.35", "gas's_Bader_charge": -0.11, "from_its_centre_to_the_untouched_film's_nearest_atom_Å": 2.9, "film's_largest_move_Å": "H 0.08", "film's_strain_energy_eV": 0.03, "film's_bonds_changed": "none", "gas's_atoms_from_its_centre_Å": "Cl -0.18 -0.26 0.97; Cl 0.18 0.26 -0.97", "film's_atoms_within_4_Å_of_that_centre": "H 1.38 2.55 0.20; H -1.87 -0.99 -2.10; H 1.32 -2.74 -0.91; O 2.94 -1.41 0.54; O -3.21 1.21 -0.03; N -0.18 -0.86 3.52; C 1.59 3.25 1.03; O 3.33 1.04 1.47; O 1.49 1.52 3.29; Si 3.45 -0.54 1.79; N 2.17 -2.94 -1.43; O -1.86 3.40 -0.85; O -1.00 3.10 2.27"}}, "cell 3": {"energy_above_the_free_gas_eV": {"r²SCAN+rVV10": -0.6, "rev-vdW-DF2": -0.55, "PBE0-D3(BJ)": -0.58, "r²SCAN": -0.15}, "r²SCAN+rVV10": {"zero-point_energy_above_the_free_gas's_eV": 0.02, "gas's_wavenumbers_per_cm": [40, 50, 50, 70, 100, 550], "gas's_bonds_Å": [1.978], "nearest_contacts_Å": "Cl···H 2.90, Cl···H 2.96, Cl···H 3.01, Cl···H 3.22, Cl···O 3.27, Cl···O 3.28", "gas's_Bader_charge": 0.01, "from_its_centre_to_the_untouched_film's_nearest_atom_Å": 3.25, "film's_largest_move_Å": "H 0.06", "film's_strain_energy_eV": 0.01, "film's_bonds_changed": "none", "gas's_atoms_from_its_centre_Å": "Cl 0.42 0.86 0.24; Cl -0.42 -0.86 -0.24", "film's_atoms_within_4_Å_of_that_centre": "O 0.08 0.63 -3.19; O 2.16 -2.19 1.25; O -3.19 0.93 0.22; H -0.51 1.34 3.07; O 3.12 -1.09 -0.93; O 0.39 -1.55 3.06; H -2.98 -1.63 1.03; H -3.02 -2.06 -0.66; Si 1.10 -2.80 2.31; Si 2.93 -2.49 -0.14; O 3.68 1.05 0.42; O 0.74 -1.79 -3.38"}}, "cell 4": {"energy_above_the_free_gas_eV": {"r²SCAN+rVV10": -0.66, "rev-vdW-DF2": -0.69, "PBE0-D3(BJ)": -0.58, "r²SCAN": -0.29}, "r²SCAN+rVV10": {"zero-point_energy_above_the_free_gas's_eV": 0.02, "gas's_wavenumbers_per_cm": [50, 60, 100, 130, 150, 410], "gas's_bonds_Å": [2.063], "nearest_contacts_Å": "Cl···N 2.52, Cl···H 2.63, Cl···H 2.65, Cl···H 2.94, Cl···H 3.07, Cl···H 3.34", "gas's_Bader_charge": -0.16, "from_its_centre_to_the_untouched_film's_nearest_atom_Å": 3.14, "film's_largest_move_Å": "H 0.35", "film's_strain_energy_eV": 0.08, "film's_bonds_changed": "none", "gas's_atoms_from_its_centre_Å": "Cl 0.28 0.44 0.89; Cl -0.28 -0.44 -0.89", "film's_atoms_within_4_Å_of_that_centre": "H -0.02 1.02 -3.06; O 1.70 -2.83 0.56; N 0.86 1.28 3.19; H -0.13 1.18 3.41; H 2.02 -0.74 -2.90; H -3.55 -0.76 -0.35; H -2.84 -1.63 -1.72; Si 2.57 -2.20 1.82; N 3.57 -0.88 1.37; N 1.66 -1.66 3.17"}}, "cell 5": {"energy_above_the_free_gas_eV": {"r²SCAN+rVV10": -0.76, "rev-vdW-DF2": -0.79, "PBE0-D3(BJ)": -0.71, "r²SCAN": -0.37}, "r²SCAN+rVV10": {"zero-point_energy_above_the_free_gas's_eV": 0.02, "gas's_wavenumbers_per_cm": [40, 60, 90, 130, 140, 430], "gas's_bonds_Å": [2.051], "nearest_contacts_Å": "Cl···H 2.40, Cl···N 2.56, Cl···H 2.91, Cl···H 3.03, Cl···O 3.08, Cl···O 3.22", "gas's_Bader_charge": -0.11, "from_its_centre_to_the_untouched_film's_nearest_atom_Å": 3.14, "film's_largest_move_Å": "H 0.57", "film's_strain_energy_eV": 0.04, "film's_bonds_changed": "none", "gas's_atoms_from_its_centre_Å": "Cl 0.18 0.94 -0.36; Cl -0.18 -0.94 0.36", "film's_atoms_within_4_Å_of_that_centre": "H -0.23 2.59 1.33; H -1.90 1.86 -2.37; N -0.60 -3.38 1.02; H -3.28 1.41 -1.40; H -1.62 -3.37 1.04; O 1.60 -3.54 -0.29; N -0.48 3.29 2.04"}}}, "notes_on_the_results": {"doubts": ["The gas broke up or bonded to the film in 130 of the learned potential's 660 relaxations to a site. Those runs are left out. Many starts force it into tight places, so that share isn't a likelihood. Such a reaction could hold it more tightly, or carry it through in another form."]}, "run_times": ["r²SCAN+rVV10 relaxation and vibrations of the free gas, in VASP (2 atoms): 328 s on 16 vCPUs (AMD EPYC).", "single points in r²SCAN+rVV10, then rev-vdW-DF2, then r²SCAN, then PBE0-D3(BJ), in VASP, 13 runs (2 to 124 atoms): 321 to 1,822 s each on 16 vCPUs (AMD EPYC, Intel Xeon).", "r²SCAN+rVV10 relaxation of the film alone, in VASP, 5 runs (122 atoms): 182 to 496 s each on 16 vCPUs (AMD EPYC, Intel Xeon).", "the search for sites and paths with the learned potential PET-MAD-S 1.6, 5 runs (124 atoms): 934 to 2,711 s each on 16 vCPUs (AMD EPYC, Intel Xeon).", "r²SCAN+rVV10 relaxation of the gas at a site, in VASP, 17 runs (124 atoms): 183 to 1,009 s each on 16 vCPUs (AMD EPYC, Intel Xeon).", "r²SCAN+rVV10 search for the saddle at a top, in VASP, 3 runs (124 atoms): 374 to 842 s each on 16 vCPUs (AMD EPYC, Intel Xeon).", "r²SCAN+rVV10 relaxations from both sides of the highest top, in VASP, 2 runs (124 atoms): 1,096 to 1,370 s each on 16 vCPUs (AMD EPYC, Intel Xeon).", "single points in r²SCAN+rVV10, in VASP, 7 runs (122 atoms): 236 to 465 s each on 16 vCPUs (AMD EPYC, Intel Xeon).", "r²SCAN+rVV10 vibrations of the gas in the held film, in VASP, 7 runs (124 atoms): 861 to 1,109 s each on 16 vCPUs (AMD EPYC, Intel Xeon)."]}